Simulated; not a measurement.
{"formula": "FrSnP", "space_group": "P6_3mc", "property": "spin–orbit splittings at the band edges", "method": {"name": "r²SCAN with spin–orbit coupling", "program": "dft", "known_error": "In our tests on 11 semiconductors with no atom heavier than tellurium, r²SCAN's split-off energies were typically 5% under the measured ones (in Carrier and Wei, arXiv:cond-mat/0403409), while its gaps are usually too narrow, and its spin splittings have had only one test against measurement (Sakano et al., arXiv:1205.3005)."}, "notes": ["The bands, and so the gap, were made self-consistent with spin–orbit coupling, with no atom moved.", "Coordinates of k are in the reciprocal axes of the conventional cell.", "The remaining notes are on the crystal's structure and ground state.", "Nearly all the compounds of Fr from which the hull is built are copies of like elements' compounds, so a missing competing phase is likelier than usual."], "caution": "The crystal's structure or ground state is in some doubt; see the notes after the results.", "values": {"r²SCAN_gap_without_the_coupling_eV": 0.65, "r²SCAN_gap_with_the_coupling_eV": 0.59, "valence_top_at": "near k = (0.04, 0.02, 0)", "conduction_bottom_at": "near k = (0.01, 0.01, 0)", "valence_spin_splitting_meV": 81, "conduction_spin_splitting_meV": 45, "conduction_spin_splitting_coefficient_α_eV_Å": 0.95}, "structure": {"cell": {"a": 4.092, "c": 14.123}, "sites": [["Fr", "2b", "1/3", "2/3", 0], ["Sn", "2a", 0, 0, 0.2298], ["P", "2b", "1/3", "2/3", 0.3167]], "relaxed_in": "r²SCAN+rVV10", "starting_structure": "a guess, made by putting other elements into another crystal's structure, with its cell estimated from like compounds, by learned potentials and a fit to DFT's volumes"}, "ground_state": {"method": "r²SCAN+rVV10", "program": "dft", "energy_above_hull_meV_per_atom": 29, "magnetic_order": "none"}, "notes_on_the_results": {"notes": ["Without the coupling, neither edge is a threefold level that lies clear of the other bands, so no split-off energy is given.", "Spins at the valence edge: the band's two branches lie 81 meV apart. The edge lies 0.089 Å⁻¹ from Γ, where time reversal makes them meet, and 63 meV higher than the band there. The mean of the two branches is higher at the edge too, and without the coupling the edge already lies 0.09 Å⁻¹ from Γ. So it has been moved by something besides the splitting, and no linear coefficient describes it. Close to Γ the band's branches part by 2αk, with α of 0.64 eV Å across [0 0 1] and next to nothing along it, which doesn't count as the edge's.", "Spins at the conduction edge: the band's two branches lie 45 meV apart. The edge lies 0.024 Å⁻¹ from Γ, where time reversal makes them meet, and 11 meV lower than the band there. Near Γ they part by 2αk, with a linear coefficient α of 0.95 eV Å across [0 0 1] and next to nothing along it. The spins circle round the point at right angles to k, in Rashba's pattern. Their component along any one axis makes up at most 50% of their squared length, with each direction of k weighted by its splitting squared. Rashba's pattern makes up 100% of the spins' squared length, with the same weights.", "The remaining notes are on the crystal's structure and ground state.", "At its size, the gap in r²SCAN+rVV10 is typically 20 to 40% too narrow, by our tests, and can be under half the real one."]}, "run_times": {"this_property": ["r²SCAN single point, 2 runs (6 atoms): 9 s (72 k-points) and 19 s (243 k-points) on 4 vCPUs (Intel Xeon).", "r²SCAN single point with band energies, 2 runs (6 atoms, 192 k-points): 21 s (bands at 13 k-points) and 47 s (bands at 78 k-points) on 4 vCPUs (Intel Xeon).", "r²SCAN+SOC single point with band energies (6 atoms, 98 k-points, with a search for the band edges over many further k-points): 1.9 min on 16 vCPUs (Intel Xeon).", "Together these used 37 vCPU-minutes."]}}